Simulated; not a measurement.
{"series": "recombinative desorption, as the cover of the other sites changes (reaction: H* + H* → H₂(g); crystal: Ge; face: (001)-2×1; at the two atoms of one dimer (Ge–H and Sn–H))", "what_changes": "the cover of the other sites", "about": "These values are gathered from the members' own records, and the series may have further members that aren't given here. A pair of members is compared in the methods that have both. The methods disagree on it if two put it in opposite orders, each by more than any stated margin, and it's otherwise too close to tell if one is within that margin. Signs are counted likewise. A percentage is null where the mean size is within the margin. Agreement between methods doesn't show that they're right.", "quantities": [{"quantity": "the barrier from the lowest earlier minimum on the surface to the saddle, in eV", "methods_and_checks": [{"for": ["Cl", "H"], "about": "Plane-wave PAW DFT on slabs in the DFT code, with no zero-point terms. A learned potential proposed the structures, r²SCAN+rVV10 converged them, and any other method is a single point on those. This sort of step missed our check against measurements. Against 6 measured barriers to the desorption of H₂ from Si, Ge and diamond, and of HCl and HBr from Ge, with zero-point terms added and the lowest of our mechanisms for each, r²SCAN+rVV10 was off by 0.33 eV on average (15% of their mean size), and too high in 4. On the same structures the error was 0.34 eV (15%) in HSE06-D3(BJ), 0.43 eV (19%) in rev-vdW-DF2, 0.49 eV (21%) in RPBE. Of 8 differences over 0.3 eV between those cases, r²SCAN+rVV10 had the right sign in 8, and was off by 0.63 eV (39%) on average. Most of the references rest on desorption peaks with an assumed prefactor, and are uncertain by about 15%. The largest misses, on diamond, are each for one mechanism. RPBE has no dispersion term, so can put a state that dispersion binds, as it does a large adsorbed molecule, far too high. The methods' agreement is therefore also counted without it. A value “on a cluster” is a hybrid's on the slab, corrected to the named method on a cluster that is cut from it, and so isn't independent of that hybrid's."}, {"for": ["none"], "about": "Plane-wave PAW DFT on slabs in the DFT code, with no zero-point terms. A learned potential proposed the structures, r²SCAN+rVV10 converged them, and any other method is a single point on those. This sort of step missed our check against measurements. Against 6 measured barriers to the desorption of H₂ from Si, Ge and diamond, and of HCl and HBr from Ge, with zero-point terms added and the lowest of our mechanisms for each, r²SCAN+rVV10 was off by 0.33 eV on average (15% of their mean size), and too high in 4. On the same structures the error was 0.34 eV (15%) in HSE06-D3(BJ), 0.43 eV (19%) in rev-vdW-DF2, 0.49 eV (21%) in RPBE. Of 8 differences over 0.3 eV between those cases, r²SCAN+rVV10 had the right sign in 8, and was off by 0.63 eV (39%) on average. Most of the references rest on desorption peaks with an assumed prefactor, and are uncertain by about 15%. The largest misses, on diamond, are each for one mechanism. RPBE has no dispersion term, so can put a state that dispersion binds, as it does a large adsorbed molecule, far too high. The methods' agreement is therefore also counted without it."}], "members": [{"member": "Cl", "note": "Its own record lists a doubt.", "r²SCAN+rVV10": 1.75, "HSE06-D3(BJ)": 1.78, "rev-vdW-DF2": 1.44, "RPBE": 1.49, "ωB97M-V on a cluster": 1.99}, {"member": "H", "note": "Its own record lists a doubt.", "r²SCAN+rVV10": 1.81, "HSE06-D3(BJ)": 1.85, "rev-vdW-DF2": 1.54, "RPBE": 1.59, "ωB97M-V on a cluster": 2.08}, {"member": "none", "note": "Its own record lists a doubt.", "r²SCAN+rVV10": 1.55, "HSE06-D3(BJ)": 1.57, "rev-vdW-DF2": 1.29, "RPBE": 1.32}], "agreement": {"margin": 0.03, "all methods but RPBE and ωB97M-V on a cluster": {"on_each_member's_sign": {"agree": 3, "disagree": 0}, "on_each_pair's_order": {"agree": 3, "disagree": 0}}, "all methods": {"on_each_member's_sign": {"agree": 3, "disagree": 0}, "on_each_pair's_order": {"agree": 3, "disagree": 0}}, "HSE06-D3(BJ) against r²SCAN+rVV10": {"on_each_member's_sign": {"agree": 3, "disagree": 0}, "on_each_pair's_order": {"agree": 3, "disagree": 0}, "mean_difference": 0.03, "mean_absolute_difference_as_percent_of_the_mean_size": 1.8, "mean_absolute_difference_in_changes_between_members_as_percent_of_their_mean_size": 7.7}, "rev-vdW-DF2 against r²SCAN+rVV10": {"on_each_member's_sign": {"agree": 3, "disagree": 0}, "on_each_pair's_order": {"agree": 3, "disagree": 0}, "mean_difference": -0.28, "mean_absolute_difference_as_percent_of_the_mean_size": 16.4, "mean_absolute_difference_in_changes_between_members_as_percent_of_their_mean_size": 19.2}, "RPBE against r²SCAN+rVV10": {"on_each_member's_sign": {"agree": 3, "disagree": 0}, "on_each_pair's_order": {"agree": 3, "disagree": 0}, "mean_difference": -0.237, "mean_absolute_difference_as_percent_of_the_mean_size": 13.9, "mean_absolute_difference_in_changes_between_members_as_percent_of_their_mean_size": 15.4}, "ωB97M-V on a cluster against r²SCAN+rVV10": {"on_each_member's_sign": {"agree": 2, "disagree": 0}, "on_each_pair's_order": {"agree": 1, "disagree": 0}, "mean_difference": 0.255, "mean_absolute_difference_as_percent_of_the_mean_size": 14.3, "mean_absolute_difference_in_changes_between_members_as_percent_of_their_mean_size": 50.0}}}, {"quantity": "the largest rise on the whole way from the reactants to the products, any desorption included, in eV", "methods_and_checks": [{"for": ["Cl", "H"], "about": "Plane-wave PAW DFT on slabs in the DFT code, with no zero-point terms. A learned potential proposed the structures, r²SCAN+rVV10 converged them, and any other method is a single point on those. This sort of step missed our check against measurements. Against 6 measured barriers to the desorption of H₂ from Si, Ge and diamond, and of HCl and HBr from Ge, with zero-point terms added and the lowest of our mechanisms for each, r²SCAN+rVV10 was off by 0.33 eV on average (15% of their mean size), and too high in 4. On the same structures the error was 0.34 eV (15%) in HSE06-D3(BJ), 0.43 eV (19%) in rev-vdW-DF2, 0.49 eV (21%) in RPBE. Of 8 differences over 0.3 eV between those cases, r²SCAN+rVV10 had the right sign in 8, and was off by 0.63 eV (39%) on average. Most of the references rest on desorption peaks with an assumed prefactor, and are uncertain by about 15%. The largest misses, on diamond, are each for one mechanism. RPBE has no dispersion term, so can put a state that dispersion binds, as it does a large adsorbed molecule, far too high. The methods' agreement is therefore also counted without it. A value “on a cluster” is a hybrid's on the slab, corrected to the named method on a cluster that is cut from it, and so isn't independent of that hybrid's."}, {"for": ["none"], "about": "Plane-wave PAW DFT on slabs in the DFT code, with no zero-point terms. A learned potential proposed the structures, r²SCAN+rVV10 converged them, and any other method is a single point on those. This sort of step missed our check against measurements. Against 6 measured barriers to the desorption of H₂ from Si, Ge and diamond, and of HCl and HBr from Ge, with zero-point terms added and the lowest of our mechanisms for each, r²SCAN+rVV10 was off by 0.33 eV on average (15% of their mean size), and too high in 4. On the same structures the error was 0.34 eV (15%) in HSE06-D3(BJ), 0.43 eV (19%) in rev-vdW-DF2, 0.49 eV (21%) in RPBE. Of 8 differences over 0.3 eV between those cases, r²SCAN+rVV10 had the right sign in 8, and was off by 0.63 eV (39%) on average. Most of the references rest on desorption peaks with an assumed prefactor, and are uncertain by about 15%. The largest misses, on diamond, are each for one mechanism. RPBE has no dispersion term, so can put a state that dispersion binds, as it does a large adsorbed molecule, far too high. The methods' agreement is therefore also counted without it."}], "members": [{"member": "Cl", "note": "Its own record lists a doubt.", "r²SCAN+rVV10": 1.75, "HSE06-D3(BJ)": 1.78, "rev-vdW-DF2": 1.44, "RPBE": 1.49, "ωB97M-V on a cluster": 1.99}, {"member": "H", "note": "Its own record lists a doubt.", "r²SCAN+rVV10": 1.81, "HSE06-D3(BJ)": 1.85, "rev-vdW-DF2": 1.54, "RPBE": 1.59, "ωB97M-V on a cluster": 2.08}, {"member": "none", "note": "Its own record lists a doubt.", "r²SCAN+rVV10": 1.55, "HSE06-D3(BJ)": 1.57, "rev-vdW-DF2": 1.29, "RPBE": 1.32}], "agreement": {"margin": 0.03, "all methods but RPBE and ωB97M-V on a cluster": {"on_each_member's_sign": {"agree": 3, "disagree": 0}, "on_each_pair's_order": {"agree": 3, "disagree": 0}}, "all methods": {"on_each_member's_sign": {"agree": 3, "disagree": 0}, "on_each_pair's_order": {"agree": 3, "disagree": 0}}, "HSE06-D3(BJ) against r²SCAN+rVV10": {"on_each_member's_sign": {"agree": 3, "disagree": 0}, "on_each_pair's_order": {"agree": 3, "disagree": 0}, "mean_difference": 0.03, "mean_absolute_difference_as_percent_of_the_mean_size": 1.8, "mean_absolute_difference_in_changes_between_members_as_percent_of_their_mean_size": 7.7}, "rev-vdW-DF2 against r²SCAN+rVV10": {"on_each_member's_sign": {"agree": 3, "disagree": 0}, "on_each_pair's_order": {"agree": 3, "disagree": 0}, "mean_difference": -0.28, "mean_absolute_difference_as_percent_of_the_mean_size": 16.4, "mean_absolute_difference_in_changes_between_members_as_percent_of_their_mean_size": 19.2}, "RPBE against r²SCAN+rVV10": {"on_each_member's_sign": {"agree": 3, "disagree": 0}, "on_each_pair's_order": {"agree": 3, "disagree": 0}, "mean_difference": -0.237, "mean_absolute_difference_as_percent_of_the_mean_size": 13.9, "mean_absolute_difference_in_changes_between_members_as_percent_of_their_mean_size": 15.4}, "ωB97M-V on a cluster against r²SCAN+rVV10": {"on_each_member's_sign": {"agree": 2, "disagree": 0}, "on_each_pair's_order": {"agree": 1, "disagree": 0}, "mean_difference": 0.255, "mean_absolute_difference_as_percent_of_the_mean_size": 14.3, "mean_absolute_difference_in_changes_between_members_as_percent_of_their_mean_size": 50.0}}}, {"quantity": "the reaction energy, in eV", "methods_and_checks": [{"for": ["Cl", "H"], "about": "Plane-wave PAW DFT on slabs in the DFT code, with no zero-point terms. A learned potential proposed the structures, r²SCAN+rVV10 converged them, and any other method is a single point on those. This sort of step missed our check against measurements. Against 6 measured barriers to the desorption of H₂ from Si, Ge and diamond, and of HCl and HBr from Ge, with zero-point terms added and the lowest of our mechanisms for each, r²SCAN+rVV10 was off by 0.33 eV on average (15% of their mean size), and too high in 4. On the same structures the error was 0.34 eV (15%) in HSE06-D3(BJ), 0.43 eV (19%) in rev-vdW-DF2, 0.49 eV (21%) in RPBE. Of 8 differences over 0.3 eV between those cases, r²SCAN+rVV10 had the right sign in 8, and was off by 0.63 eV (39%) on average. Most of the references rest on desorption peaks with an assumed prefactor, and are uncertain by about 15%. The largest misses, on diamond, are each for one mechanism. RPBE has no dispersion term, so can put a state that dispersion binds, as it does a large adsorbed molecule, far too high. The methods' agreement is therefore also counted without it. A value “on a cluster” is a hybrid's on the slab, corrected to the named method on a cluster that is cut from it, and so isn't independent of that hybrid's."}, {"for": ["none"], "about": "Plane-wave PAW DFT on slabs in the DFT code, with no zero-point terms. A learned potential proposed the structures, r²SCAN+rVV10 converged them, and any other method is a single point on those. This sort of step missed our check against measurements. Against 6 measured barriers to the desorption of H₂ from Si, Ge and diamond, and of HCl and HBr from Ge, with zero-point terms added and the lowest of our mechanisms for each, r²SCAN+rVV10 was off by 0.33 eV on average (15% of their mean size), and too high in 4. On the same structures the error was 0.34 eV (15%) in HSE06-D3(BJ), 0.43 eV (19%) in rev-vdW-DF2, 0.49 eV (21%) in RPBE. Of 8 differences over 0.3 eV between those cases, r²SCAN+rVV10 had the right sign in 8, and was off by 0.63 eV (39%) on average. Most of the references rest on desorption peaks with an assumed prefactor, and are uncertain by about 15%. The largest misses, on diamond, are each for one mechanism. RPBE has no dispersion term, so can put a state that dispersion binds, as it does a large adsorbed molecule, far too high. The methods' agreement is therefore also counted without it."}], "members": [{"member": "Cl", "note": "Its own record lists a doubt.", "r²SCAN+rVV10": 0.99, "HSE06-D3(BJ)": 0.97, "rev-vdW-DF2": 0.51, "RPBE": 0.39, "ωB97M-V on a cluster": 1.11}, {"member": "H", "note": "Its own record lists a doubt.", "r²SCAN+rVV10": 1.03, "HSE06-D3(BJ)": 1.04, "rev-vdW-DF2": 0.6, "RPBE": 0.49, "ωB97M-V on a cluster": 1.17}, {"member": "none", "note": "Its own record lists a doubt.", "r²SCAN+rVV10": 0.86, "HSE06-D3(BJ)": 0.84, "rev-vdW-DF2": 0.46, "RPBE": 0.32}], "agreement": {"margin": 0.03, "all methods but RPBE and ωB97M-V on a cluster": {"on_each_member's_sign": {"agree": 3, "disagree": 0}, "on_each_pair's_order": {"agree": 3, "disagree": 0}}, "all methods": {"on_each_member's_sign": {"agree": 3, "disagree": 0}, "on_each_pair's_order": {"agree": 3, "disagree": 0}}, "HSE06-D3(BJ) against r²SCAN+rVV10": {"on_each_member's_sign": {"agree": 3, "disagree": 0}, "on_each_pair's_order": {"agree": 3, "disagree": 0}, "mean_difference": -0.01, "mean_absolute_difference_as_percent_of_the_mean_size": 1.7, "mean_absolute_difference_in_changes_between_members_as_percent_of_their_mean_size": 17.6}, "rev-vdW-DF2 against r²SCAN+rVV10": {"on_each_member's_sign": {"agree": 3, "disagree": 0}, "on_each_pair's_order": {"agree": 3, "disagree": 0}, "mean_difference": -0.437, "mean_absolute_difference_as_percent_of_the_mean_size": 45.5, "mean_absolute_difference_in_changes_between_members_as_percent_of_their_mean_size": 47.1}, "RPBE against r²SCAN+rVV10": {"on_each_member's_sign": {"agree": 3, "disagree": 0}, "on_each_pair's_order": {"agree": 3, "disagree": 0}, "mean_difference": -0.56, "mean_absolute_difference_as_percent_of_the_mean_size": 58.3, "mean_absolute_difference_in_changes_between_members_as_percent_of_their_mean_size": 35.3}, "ωB97M-V on a cluster against r²SCAN+rVV10": {"on_each_member's_sign": {"agree": 2, "disagree": 0}, "on_each_pair's_order": {"agree": 1, "disagree": 0}, "mean_difference": 0.13, "mean_absolute_difference_as_percent_of_the_mean_size": 12.9, "mean_absolute_difference_in_changes_between_members_as_percent_of_their_mean_size": 50.0}}}]}